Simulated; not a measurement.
{"formula": "W3MoTe2Se4S2", "space_group": "P3m1", "property": "effective masses", "method": {"name": "r²SCAN+rVV10 without spin–orbit coupling or phonons, as the bare bands' conductivity masses, averaged over each edge's carriers at 300 K", "program": "The DFT code and BoltzTraP2 26.3.1", "known_error": "Our tests don't cover masses that fail their checks, or that are from a gap under 0.1 eV."}, "notes": ["Carrier masses, by BoltzTraP2 on the DFT code's bands in r²SCAN+rVV10 without spin–orbit coupling, whose gap is 0.07 eV. They are averaged over the carriers in all of a band edge's valleys at 300 K, with one relaxation time. The figures in these notes are only a guide, and aren't given as values.", "Values are capped at 50 mₑ. A heavier mass is only rough, and the interpolation's noise can make it far too light."], "caution": "Some of these results are doubtful; see the notes after them.", "structure": {"cell": {"a": 3.32, "c": 26.539}, "sites": [["W", "1a", 0, 0, 0], ["W", "1a", 0, 0, 0.4995], ["W", "1b", "1/3", "2/3", 0.7611], ["Mo", "1b", "1/3", "2/3", 0.2387], ["Te", "1b", "1/3", "2/3", 0.4282], ["Te", "1b", "1/3", "2/3", 0.5707], ["Se", "1a", 0, 0, 0.1764], ["Se", "1a", 0, 0, 0.3009], ["Se", "1a", 0, 0, 0.6986], ["Se", "1a", 0, 0, 0.8236], ["S", "1b", "1/3", "2/3", 0.0571], ["S", "1b", "1/3", "2/3", 0.9429]], "relaxed_in": "r²SCAN+rVV10", "starting_structure": "a calculated one from the Alexandria database"}, "values": {"electron_mass_mₑ": null, "hole_mass_mₑ": null}, "ground_state": {"method": "r²SCAN+rVV10", "program": "dft", "energy_above_hull_meV_per_atom": 66, "magnetic_order": "none"}, "notes_on_the_results": {"notes": ["Electrons, whose edge lies at K: 0.28 mₑ in the ab plane and over 100000 along c, with a harmonic mean of 0.42. Their density-of-states mass, with all bands and valleys, is 0.92 mₑ. At the edge's own wavevector, the next band lies 0.64 eV higher. Among the states within 0.1 eV of the edge, that vertical distance falls to about 0.60 eV.", "Holes, whose edge lies at M: 0.48 mₑ in the ab plane and over 100000 along c, with a harmonic mean of 0.72. Their density-of-states mass, with all bands and valleys, is 2.71 mₑ. At the edge's own wavevector, the next band lies 1.33 eV lower. Among the states within 0.1 eV of the edge, that vertical distance falls to about 1.20 eV.", "With a gap under 0.1 eV the masses are unsure, since a slight error in the levels could close it, or change a light mass greatly.", "The remaining notes are on the crystal's structure and ground state.", "The crystal's relaxation moved far from the starting structure.", "In r²SCAN+rVV10, a gap as narrow as this crystal's is often half the real one, or less.", "Spin–orbit coupling takes the ground state's density of states at the Fermi level from 0.00 to 0.03 per eV per atom."]}, "run_times": {"this_property": ["r²SCAN+rVV10 single point with band energies, 5 runs (12 atoms, 225 k-points): from 12 s (bands at 40 k-points) to 48 s (bands at 320 k-points) on 16 vCPUs (AMD EPYC), summing to 2.4 min.", "r²SCAN+rVV10 single point with band energies (12 atoms, 225 k-points, bands at 2 k-points): 21 s on 4 vCPUs (AMD EPYC).", "BoltzTraP2, band interpolation and Boltzmann transport (12 atoms, 5 bands, 288 irreducible k-points): 5 s on 4 vCPUs (Intel Xeon).", "Together these used 40 vCPU-minutes."]}}